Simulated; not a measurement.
{"formula": "Au4GaSn", "space_group": "C2/m", "property": "Bader charges", "method": {"name": "r²SCAN, with Bader's analysis of the density", "program": "our DFT code", "known_error": "In our tests on over 100 crystals, our DFT code's and VASP's mean charges of an element differed by 0.01 e in the median, and by about 0.3 e at most, in perchlorates, where our DFT code's match a calculation with all the electrons."}, "notes": ["Sites are numbered by element in the order of the structure's list, and are given only where an element's atoms differ by 0.05 e or more.", "A Bader charge is not an oxidation state: in a salt it's usually smaller, and in an alloy it also counts how the atoms share the space.", "Our own script averages the atoms' charges, and gives any maximum of the density on a bond between two like atoms of a non-metal or metalloid to those atoms.", "Electrons between the atoms, as in an electride, count as an atom's unless the density has a maximum there.", "The values leave out spin–orbit coupling."], "structure": {"cell": {"a": 5.21, "b": 5.33, "c": 8.201, "beta": 93.53}, "sites": [["Au", "4i", 0.0337, 0, 0.6782], ["Au", "4i", 0.4491, 0, 0.1601], ["Ga", "2a", 0, 0, 0], ["Sn", "2d", 0, 0.5, 0.5]], "relaxed_in": "r²SCAN", "starting_structure": "a calculated one from the Alexandria database"}, "values": {"mean_charges_e": {"Au": -0.39, "Ga": 0.74, "Sn": 0.83}, "charges_of_unlike_sites_e": {"Au1": -0.42, "Au2": -0.36}, "mean_basin_volumes_Å3": {"Au": 20.6, "Ga": 13.4, "Sn": 17.8}}, "ground_state": {"method": "r²SCAN", "program": "our DFT code", "energy_above_hull_meV_per_atom": 61, "magnetic_order": "none"}, "run_times": {"this_property": ["Our DFT code, r²SCAN single point with Bader charges (6 atoms, 800 k-points): 40 s on 4 vCPUs (AMD EPYC)."]}}